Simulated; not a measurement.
{"formula": "HfNb2Te4Se2", "space_group": "P3m1", "property": "plasma frequency and Fermi velocity", "method": {"name": "r²SCAN+rVV10", "program": "The DFT code and BoltzTraP2 26.3.1", "known_error": "In our tests on 28 metals, its plasma frequencies missed the measured ones by 13% in the median and were mostly too high, most of all in the magnets Fe and FeSn, at 1.7 and 2.6 times the measured."}, "notes": ["BoltzTraP2 interpolated the bands from 299 irreducible k-points. The sums over the Fermi surface are at 300 K, without spin–orbit coupling. The plasma frequency is Drude's, unscreened. All electrons are taken to have one mean free path λ, which isn't calculated. Correlations that make electrons heavier are left out.", "These are the figures of the magnetic order that is given, and can change much with that order.", "The remaining notes are on the crystal's structure and ground state.", "r²SCAN+rVV10 can give a metal moments that are too large, or that the real one lacks, and can choose the wrong order."], "caution": "Some of these results are doubtful; see the notes after them.", "values": {"plasma_frequency_eV": 1.02, "rms_fermi_velocity_1e5_m_per_s": 2.33, "resistivity_times_mean_free_path_1e-16_ohm_m2": 118, "lowest_plasma_frequency_eV": 0.44, "highest_plasma_frequency_eV": 1.21, "resistivity_times_mean_free_path_along_best_axis_1e-16_ohm_m2": 85.6, "resistivity_times_mean_free_path_along_worst_axis_1e-16_ohm_m2": 478, "spin_polarisation_of_current_percent": -11}, "structure": {"cell": {"a": 3.682, "c": 21.294}, "sites": [["Hf", "1a", 0, 0, 0], ["Nb", "1a", 0, 0, 0.3485], ["Nb", "1b", "1/3", "2/3", 0.6799], ["Te", "1a", 0, 0, 0.5939], ["Te", "1a", 0, 0, 0.7661], ["Te", "1b", "1/3", "2/3", 0.2622], ["Te", "1b", "1/3", "2/3", 0.4345], ["Se", "1b", "1/3", "2/3", 0.0778], ["Se", "1b", "1/3", "2/3", 0.9219]], "relaxed_in": "r²SCAN+rVV10", "starting_structure": "a calculated one from the Alexandria database"}, "ground_state": {"method": "r²SCAN+rVV10", "program": "dft", "energy_above_hull_meV_per_atom": 79, "magnetic_order": "ferromagnetic", "kind_of_order_is_decided_in_this_method": false}, "notes_on_the_results": {"notes": ["The plasma frequency is 1.21 eV in the ab plane and 0.44 along c, with a root mean square of 1.02.", "The resistivity times λ is 85.6 × 10⁻¹⁶ Ω m² in the ab plane and 478 along c, with a harmonic mean of 118.", "The mean plasma frequency is 0.68 eV for the majority spin and 0.76 eV for the minority spin, which add in squares. In these sums the two spins have 0.08 and 0.12 states per eV and atom, with root-mean-square velocities of 2.44 and 2.25 × 10⁵ m/s. With one relaxation time, the current's spin polarisation is 11%, in favour of the minority spin.", "In this method it has few carriers, whose number rests on a slight overlap of the bands, so these figures are only rough.", "The remaining notes are on the crystal's structure and ground state.", "The magnetic order is undecided, since the lowest states are too close to rank with confidence."]}, "run_times": {"this_property": ["r²SCAN+rVV10 single point with band energies, 5 runs (9 atoms, 450 k-points, spin-polarised): from 23 s (bands at 48 k-points) to 78 s (bands at 320 k-points) on 16 vCPUs (AMD EPYC), summing to 4.4 min.", "BoltzTraP2, band interpolation and Boltzmann transport, 3 runs (9 atoms, 8 bands): from 3 s (48 irreducible k-points) to 3 s (299 irreducible k-points) on 4 vCPUs (Intel Xeon), summing to 9 s.", "Together these used 71 vCPU-minutes."]}}